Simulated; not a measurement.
{"formula": "NiP4O11", "space_group": "P-1", "property": "band gap", "method": {"name": "HSE06, without phonons or spin–orbit coupling", "program": "dft", "known_error": "In our tests on 44 magnetic insulators of 3d metals, HSE06 missed the measured gap, mostly an edge of absorption, by 0.7 eV on average, and was usually too wide."}, "notes": ["Excitations within a partly filled d shell can absorb light far below this gap.", "The remaining notes are on the crystal's structure and ground state.", "A real form can lie above another if it is made at high pressure or temperature. DFT can also misrank two forms, as r²SCAN puts rutile above anatase, and hcp Co above bcc.", "r²SCAN+U can choose the wrong magnetic order, or give one to a crystal that really has none."], "caution": "The crystal's structure or ground state is in some doubt; see the notes after the results.", "values": {"band_gap_eV": 5.87, "gap_type": "direct", "valence_top_at": "Γ", "conduction_bottom_at": "Γ", "least_direct_gap_eV": 5.87, "sizes_of_the_largest_moments_within_atomic_spheres_μB": {"Ni": 1.76}}, "structure": {"cell": {"a": 9.082, "b": 9.118, "c": 10.604, "alpha": 108.9, "beta": 108.04, "gamma": 91.09}, "sites": [["Ni", "2i", 0.2296, 0.2716, 0.0037], ["Ni", "2i", 0.256, 0.7823, 0.5182], ["P", "2i", 0.0902, 0.9011, 0.257], ["P", "2i", 0.0919, 0.2272, 0.4136], ["P", "2i", 0.0915, 0.4502, 0.2548], ["P", "2i", 0.2399, 0.5725, 0.8892], ["P", "2i", 0.2618, 0.917, 0.0553], ["P", "2i", 0.4139, 0.1088, 0.786], ["P", "2i", 0.435, 0.2498, 0.573], ["P", "2i", 0.442, 0.5915, 0.7268], ["O", "2i", 0.031, 0.7597, 0.5238], ["O", "2i", 0.0607, 0.2008, 0.8103], ["O", "2i", 0.0685, 0.0839, 0.2754], ["O", "2i", 0.0817, 0.3352, 0.1159], ["O", "2i", 0.0878, 0.5203, 0.7557], ["O", "2i", 0.1316, 0.3692, 0.3745], ["O", "2i", 0.1779, 0.8617, 0.1416], ["O", "2i", 0.1953, 0.6, 0.3236], ["O", "2i", 0.1955, 0.0353, 0.9974], ["O", "2i", 0.2023, 0.9099, 0.3945], ["O", "2i", 0.2451, 0.5102, 0.0012], ["O", "2i", 0.2509, 0.2237, 0.5286], ["O", "2i", 0.2617, 0.7584, 0.9354], ["O", "2i", 0.2898, 0.9808, 0.6873], ["O", "2i", 0.313, 0.6476, 0.6381], ["O", "2i", 0.3723, 0.5245, 0.8248], ["O", "2i", 0.3907, 0.2337, 0.9053], ["O", "2i", 0.4059, 0.312, 0.1877], ["O", "2i", 0.436, 0.9707, 0.1513], ["O", "2i", 0.479, 0.4301, 0.6293], ["O", "2i", 0.4886, 0.1955, 0.7029], ["O", "2i", 0.4976, 0.8236, 0.5375]], "relaxed_in": "r²SCAN+U (U = 2.4 eV on Ni)", "starting_structure": "a measured one from the Crystallography Open Database"}, "ground_state": {"method": "r²SCAN+U", "program": "dft", "energy_above_hull_meV_per_atom": 6, "band_gap_eV": 4.61, "magnetic_order": "ferromagnetic", "kind_of_order_is_decided_in_this_method": false}, "notes_on_the_results": {"notes": ["Both edges belong to the minority spin.", "The remaining notes are on the crystal's structure and ground state.", "The crystal lies 6 meV per atom above another structure of this formula, a measured one (COD 2003539) in space group P2_1/c.", "The magnetic order is undecided, since the lowest states are too close to rank with confidence."]}, "run_times": {"this_property": ["HSE06 single point with band energies (64 atoms, 8 k-points, bands at 7 k-points, spin-polarised): 2.8 min on 32 vCPUs (AMD EPYC)."]}}